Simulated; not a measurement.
{"series": "Gases splitting across Ca–O in amorphous CaMgSi₂O₆", "what_changes": "the gas", "about": "These values are gathered from the members' own records, and the series may have further members that aren't given here. A pair of members is compared in the methods that have both. The methods disagree on it if two put it in opposite orders, each by more than any stated margin, and it's otherwise too close to tell if one is within that margin. Signs are counted likewise. A percentage is null where the mean size is within the margin. Agreement between methods doesn't show that they're right.", "quantities": [{"quantity": "the lowest top over the free gas, in eV", "methods_and_checks": ["Plane-wave PAW DFT in VASP 6.6.1, at Γ, in periodic amorphous cells with no surface, which a learned potential quenched or annealed and DFT relaxed. The learned potential PET-MAD searched the bonds, and r²SCAN+rVV10 repeated a few. The other methods are single points at its structures. A molecule H–Y splits across a bond M–X, to give M–Y and X–H. It reacts, with no second one to help it, and energies have no zero-point term. A top is a path's highest saddle, and its barrier counts from the lowest minimum found before it, inside the film. A lowest value is among the few bonds that DFT repeated, and a typical one is a mean over about three near the potential's median. Energies over the free gas include the strain of making room in a cell of fixed volume, which a surface would spare, and which can outweigh the bonds' own energies in a dense film or for a large molecule. At a metal, Y usually ends among several cations, of which M is only one and needn't be the nearest, so a film's different bonds can give much the same products. In a silicate X may have no second Si, so that the reaction there cuts no bridge between two Si. These reactions missed our thin check against measurements: the lowest energies of reaction were about 1.1 eV (530%) too low, the measured ones lay between our lowest and typical ones, and one of three orders was wrong. In small molecules all four functionals put such tops about 0.2 eV (15%) under CCSD(T)'s, so their agreement doesn't bound the error. A typical value is also unsure by about 0.2 eV (11 to 27%), from the choice of bonds. In films with a metal, a harder search moved values by up to 0.4 eV (about half their size), and a large molecule's typical ones by far more."], "members": [{"member": "H₂", "note": "M and X stay bonded.", "r²SCAN+rVV10": 0.88, "r²SCAN": 1.01, "rev-vdW-DF2": 0.99, "PBE0-D3(BJ)": 0.77}, {"member": "NH₃", "note": "M and X stay bonded.", "r²SCAN+rVV10": 0.6, "r²SCAN": 0.89, "rev-vdW-DF2": 0.83, "PBE0-D3(BJ)": 0.57}, {"member": "H₂O", "note": "Of the 5 bonds studied, the molecule falls apart with no barrier once it's put there at 1. The lowest start with no barrier lies about 0.7 eV over the free gas, in r²SCAN+rVV10.", "r²SCAN+rVV10": -0.56, "r²SCAN": -0.33, "rev-vdW-DF2": -0.25, "PBE0-D3(BJ)": -0.47}, {"member": "HF", "note": "Of the 6 bonds studied, the molecule falls apart from a start with the bond already open at 2 and falls apart with no barrier once it's put there at 2. The lowest start from which it falls apart lies about 0.9 eV under the free gas, in r²SCAN+rVV10. By the potential, the molecule splits at another bond first at 4 of 24 random bonds, so it may have easier ways to react."}], "agreement": {"margin": 0.1, "all methods": {"on_each_member's_sign": {"agree": 3, "disagree": 0}, "on_each_pair's_order": {"agree": 3, "disagree": 0}}, "r²SCAN against r²SCAN+rVV10": {"on_each_member's_sign": {"agree": 3, "disagree": 0}, "on_each_pair's_order": {"agree": 3, "disagree": 0}, "mean_difference": 0.217, "mean_absolute_difference_as_percent_of_the_mean_size": 31.9, "mean_absolute_difference_in_changes_between_members_as_percent_of_their_mean_size": 11.1}, "rev-vdW-DF2 against r²SCAN+rVV10": {"on_each_member's_sign": {"agree": 3, "disagree": 0}, "on_each_pair's_order": {"agree": 3, "disagree": 0}, "mean_difference": 0.217, "mean_absolute_difference_as_percent_of_the_mean_size": 31.9, "mean_absolute_difference_in_changes_between_members_as_percent_of_their_mean_size": 13.9}, "PBE0-D3(BJ) against r²SCAN+rVV10": {"on_each_member's_sign": {"agree": 3, "disagree": 0}, "on_each_pair's_order": {"agree": 3, "disagree": 0}, "mean_difference": -0.0167, "mean_absolute_difference_as_percent_of_the_mean_size": 11.3, "mean_absolute_difference_in_changes_between_members_as_percent_of_their_mean_size": 13.9}}}, {"quantity": "the barrier at the bond with the lowest top, in eV", "methods_and_checks": ["Plane-wave PAW DFT in VASP 6.6.1, at Γ, in periodic amorphous cells with no surface, which a learned potential quenched or annealed and DFT relaxed. The learned potential PET-MAD searched the bonds, and r²SCAN+rVV10 repeated a few. The other methods are single points at its structures. A molecule H–Y splits across a bond M–X, to give M–Y and X–H. It reacts, with no second one to help it, and energies have no zero-point term. A top is a path's highest saddle, and its barrier counts from the lowest minimum found before it, inside the film. A lowest value is among the few bonds that DFT repeated, and a typical one is a mean over about three near the potential's median. Energies over the free gas include the strain of making room in a cell of fixed volume, which a surface would spare, and which can outweigh the bonds' own energies in a dense film or for a large molecule. At a metal, Y usually ends among several cations, of which M is only one and needn't be the nearest, so a film's different bonds can give much the same products. In a silicate X may have no second Si, so that the reaction there cuts no bridge between two Si. These reactions missed our thin check against measurements: the lowest energies of reaction were about 1.1 eV (530%) too low, the measured ones lay between our lowest and typical ones, and one of three orders was wrong. In small molecules all four functionals put such tops about 0.2 eV (15%) under CCSD(T)'s, so their agreement doesn't bound the error. A typical value is also unsure by about 0.2 eV (11 to 27%), from the choice of bonds. In films with a metal, a harder search moved values by up to 0.4 eV (about half their size), and a large molecule's typical ones by far more."], "members": [{"member": "H₂", "note": "M and X stay bonded.", "r²SCAN+rVV10": 0.91, "r²SCAN": 0.92, "rev-vdW-DF2": 0.94, "PBE0-D3(BJ)": 0.83}, {"member": "NH₃", "note": "M and X stay bonded.", "r²SCAN+rVV10": 1.09, "r²SCAN": 1.09, "rev-vdW-DF2": 1.1, "PBE0-D3(BJ)": 1.08}, {"member": "H₂O", "note": "Of the 5 bonds studied, the molecule falls apart with no barrier once it's put there at 1.", "r²SCAN+rVV10": 0.26, "r²SCAN": 0.27, "rev-vdW-DF2": 0.23, "PBE0-D3(BJ)": 0.31}, {"member": "HF", "note": "Of the 6 bonds studied, the molecule falls apart from a start with the bond already open at 2 and falls apart with no barrier once it's put there at 2. By the potential, the molecule splits at another bond first at 4 of 24 random bonds, so it may have easier ways to react."}], "agreement": {"margin": 0.1, "all methods": {"on_each_member's_sign": {"agree": 3, "disagree": 0}, "on_each_pair's_order": {"agree": 3, "disagree": 0}}, "r²SCAN against r²SCAN+rVV10": {"on_each_member's_sign": {"agree": 3, "disagree": 0}, "on_each_pair's_order": {"agree": 3, "disagree": 0}, "mean_difference": 0.00667, "mean_absolute_difference_as_percent_of_the_mean_size": 0.9, "mean_absolute_difference_in_changes_between_members_as_percent_of_their_mean_size": 1.2}, "rev-vdW-DF2 against r²SCAN+rVV10": {"on_each_member's_sign": {"agree": 3, "disagree": 0}, "on_each_pair's_order": {"agree": 3, "disagree": 0}, "mean_difference": 0.00333, "mean_absolute_difference_as_percent_of_the_mean_size": 3.1, "mean_absolute_difference_in_changes_between_members_as_percent_of_their_mean_size": 7.2}, "PBE0-D3(BJ) against r²SCAN+rVV10": {"on_each_member's_sign": {"agree": 3, "disagree": 0}, "on_each_pair's_order": {"agree": 3, "disagree": 0}, "mean_difference": -0.0133, "mean_absolute_difference_as_percent_of_the_mean_size": 6.2, "mean_absolute_difference_in_changes_between_members_as_percent_of_their_mean_size": 15.7}}}, {"quantity": "the lowest energy of reaction, in eV", "methods_and_checks": ["Plane-wave PAW DFT in VASP 6.6.1, at Γ, in periodic amorphous cells with no surface, which a learned potential quenched or annealed and DFT relaxed. The learned potential PET-MAD searched the bonds, and r²SCAN+rVV10 repeated a few. The other methods are single points at its structures. A molecule H–Y splits across a bond M–X, to give M–Y and X–H. It reacts, with no second one to help it, and energies have no zero-point term. A top is a path's highest saddle, and its barrier counts from the lowest minimum found before it, inside the film. A lowest value is among the few bonds that DFT repeated, and a typical one is a mean over about three near the potential's median. Energies over the free gas include the strain of making room in a cell of fixed volume, which a surface would spare, and which can outweigh the bonds' own energies in a dense film or for a large molecule. At a metal, Y usually ends among several cations, of which M is only one and needn't be the nearest, so a film's different bonds can give much the same products. In a silicate X may have no second Si, so that the reaction there cuts no bridge between two Si. These reactions missed our thin check against measurements: the lowest energies of reaction were about 1.1 eV (530%) too low, the measured ones lay between our lowest and typical ones, and one of three orders was wrong. In small molecules all four functionals put such tops about 0.2 eV (15%) under CCSD(T)'s, so their agreement doesn't bound the error. A typical value is also unsure by about 0.2 eV (11 to 27%), from the choice of bonds. In films with a metal, a harder search moved values by up to 0.4 eV (about half their size), and a large molecule's typical ones by far more."], "members": [{"member": "H₂", "r²SCAN+rVV10": 0.69, "r²SCAN": 0.83, "rev-vdW-DF2": 0.86, "PBE0-D3(BJ)": 0.67}, {"member": "NH₃", "note": "M and X stay bonded.", "r²SCAN+rVV10": 0.41, "r²SCAN": 0.7, "rev-vdW-DF2": 0.64, "PBE0-D3(BJ)": 0.37}, {"member": "H₂O", "r²SCAN+rVV10": -1.24, "r²SCAN": -0.99, "rev-vdW-DF2": -0.92, "PBE0-D3(BJ)": -1.07}, {"member": "HF", "r²SCAN+rVV10": -1.9, "r²SCAN": -1.71, "rev-vdW-DF2": -1.57, "PBE0-D3(BJ)": -1.65}], "agreement": {"margin": 0.1, "all methods": {"on_each_member's_sign": {"agree": 4, "disagree": 0}, "on_each_pair's_order": {"agree": 6, "disagree": 0}}, "r²SCAN against r²SCAN+rVV10": {"on_each_member's_sign": {"agree": 4, "disagree": 0}, "on_each_pair's_order": {"agree": 6, "disagree": 0}, "mean_difference": 0.217, "mean_absolute_difference_as_percent_of_the_mean_size": 20.5, "mean_absolute_difference_in_changes_between_members_as_percent_of_their_mean_size": 5.4}, "rev-vdW-DF2 against r²SCAN+rVV10": {"on_each_member's_sign": {"agree": 4, "disagree": 0}, "on_each_pair's_order": {"agree": 6, "disagree": 0}, "mean_difference": 0.262, "mean_absolute_difference_as_percent_of_the_mean_size": 24.8, "mean_absolute_difference_in_changes_between_members_as_percent_of_their_mean_size": 6.1}, "PBE0-D3(BJ) against r²SCAN+rVV10": {"on_each_member's_sign": {"agree": 4, "disagree": 0}, "on_each_pair's_order": {"agree": 6, "disagree": 0}, "mean_difference": 0.09, "mean_absolute_difference_as_percent_of_the_mean_size": 11.3, "mean_absolute_difference_in_changes_between_members_as_percent_of_their_mean_size": 11.3}}}, {"quantity": "a typical top over the free gas, in eV", "methods_and_checks": ["Plane-wave PAW DFT in VASP 6.6.1, at Γ, in periodic amorphous cells with no surface, which a learned potential quenched or annealed and DFT relaxed. The learned potential PET-MAD searched the bonds, and r²SCAN+rVV10 repeated a few. The other methods are single points at its structures. A molecule H–Y splits across a bond M–X, to give M–Y and X–H. It reacts, with no second one to help it, and energies have no zero-point term. A top is a path's highest saddle, and its barrier counts from the lowest minimum found before it, inside the film. A lowest value is among the few bonds that DFT repeated, and a typical one is a mean over about three near the potential's median. Energies over the free gas include the strain of making room in a cell of fixed volume, which a surface would spare, and which can outweigh the bonds' own energies in a dense film or for a large molecule. At a metal, Y usually ends among several cations, of which M is only one and needn't be the nearest, so a film's different bonds can give much the same products. In a silicate X may have no second Si, so that the reaction there cuts no bridge between two Si. These reactions missed our thin check against measurements: the lowest energies of reaction were about 1.1 eV (530%) too low, the measured ones lay between our lowest and typical ones, and one of three orders was wrong. In small molecules all four functionals put such tops about 0.2 eV (15%) under CCSD(T)'s, so their agreement doesn't bound the error. A typical value is also unsure by about 0.2 eV (11 to 27%), from the choice of bonds. In films with a metal, a harder search moved values by up to 0.4 eV (about half their size), and a large molecule's typical ones by far more."], "members": [{"member": "H₂", "note": "It's over 3 bonds. The potential found a path of this reaction's own at only 11 of 24 random bonds. M and X stay bonded at 1 of them. A doubt at one of them: With the gas taken from the path's start, the film relaxes to a form 0.12 eV over its first, so energies over the bare film may be too high by as much, and the barrier off by as much.", "r²SCAN+rVV10": 2.43, "r²SCAN": 2.56, "rev-vdW-DF2": 2.43, "PBE0-D3(BJ)": 2.35}, {"member": "NH₃", "note": "It's over 3 bonds. The potential found a path of this reaction's own at only 12 of 24 random bonds. M and X stay bonded at 2 of them. A doubt at one of them: With the gas taken from the path's start, the film relaxes to a form 0.41 eV over its first, so energies over the bare film may be too high by as much, and the barrier off by as much. A doubt at one of them: The path's own end is only 0.17 eV under its top, so the way on to the products' lowest form may pass higher.", "r²SCAN+rVV10": 1.8, "r²SCAN": 2.11, "rev-vdW-DF2": 1.95, "PBE0-D3(BJ)": 1.86}, {"member": "H₂O", "note": "It's over 2 bonds. The potential found a path of this reaction's own at only 14 of 24 random bonds. Of the 3 typical bonds studied, the molecule falls apart with no barrier once it's put there at 1. M and X stay bonded at 2 of them.", "r²SCAN+rVV10": 1.06, "r²SCAN": 1.29, "rev-vdW-DF2": 1.24, "PBE0-D3(BJ)": 1.16}, {"member": "HF", "note": "It's over 2 bonds. The potential found a path of this reaction's own at only 13 of 24 random bonds. Of the 3 typical bonds studied, the molecule falls apart with no barrier once it's put there at 1. M and X stay bonded at 1 of them.", "r²SCAN+rVV10": 0.08, "r²SCAN": 0.27, "rev-vdW-DF2": 0.27, "PBE0-D3(BJ)": 0.28}], "agreement": {"margin": 0.1, "all methods": {"on_each_member's_sign": {"agree": 3, "disagree": 0, "too_close_to_tell": 1}, "on_each_pair's_order": {"agree": 6, "disagree": 0}}, "r²SCAN against r²SCAN+rVV10": {"on_each_member's_sign": {"agree": 3, "disagree": 0, "too_close_to_tell": 1}, "on_each_pair's_order": {"agree": 6, "disagree": 0}, "mean_difference": 0.215, "mean_absolute_difference_as_percent_of_the_mean_size": 16.0, "mean_absolute_difference_in_changes_between_members_as_percent_of_their_mean_size": 7.4}, "rev-vdW-DF2 against r²SCAN+rVV10": {"on_each_member's_sign": {"agree": 3, "disagree": 0, "too_close_to_tell": 1}, "on_each_pair's_order": {"agree": 6, "disagree": 0}, "mean_difference": 0.13, "mean_absolute_difference_as_percent_of_the_mean_size": 9.7, "mean_absolute_difference_in_changes_between_members_as_percent_of_their_mean_size": 7.7}, "PBE0-D3(BJ) against r²SCAN+rVV10": {"on_each_member's_sign": {"agree": 3, "disagree": 0, "too_close_to_tell": 1}, "on_each_pair's_order": {"agree": 6, "disagree": 0}, "mean_difference": 0.07, "mean_absolute_difference_as_percent_of_the_mean_size": 8.2, "mean_absolute_difference_in_changes_between_members_as_percent_of_their_mean_size": 11.3}}}, {"quantity": "a typical energy of reaction, in eV", "methods_and_checks": ["Plane-wave PAW DFT in VASP 6.6.1, at Γ, in periodic amorphous cells with no surface, which a learned potential quenched or annealed and DFT relaxed. The learned potential PET-MAD searched the bonds, and r²SCAN+rVV10 repeated a few. The other methods are single points at its structures. A molecule H–Y splits across a bond M–X, to give M–Y and X–H. It reacts, with no second one to help it, and energies have no zero-point term. A top is a path's highest saddle, and its barrier counts from the lowest minimum found before it, inside the film. A lowest value is among the few bonds that DFT repeated, and a typical one is a mean over about three near the potential's median. Energies over the free gas include the strain of making room in a cell of fixed volume, which a surface would spare, and which can outweigh the bonds' own energies in a dense film or for a large molecule. At a metal, Y usually ends among several cations, of which M is only one and needn't be the nearest, so a film's different bonds can give much the same products. In a silicate X may have no second Si, so that the reaction there cuts no bridge between two Si. These reactions missed our thin check against measurements: the lowest energies of reaction were about 1.1 eV (530%) too low, the measured ones lay between our lowest and typical ones, and one of three orders was wrong. In small molecules all four functionals put such tops about 0.2 eV (15%) under CCSD(T)'s, so their agreement doesn't bound the error. A typical value is also unsure by about 0.2 eV (11 to 27%), from the choice of bonds. In films with a metal, a harder search moved values by up to 0.4 eV (about half their size), and a large molecule's typical ones by far more."], "members": [{"member": "H₂", "note": "It's over 3 bonds. The potential found a path of this reaction's own at only 11 of 24 random bonds. M and X stay bonded at 1 of them. A doubt at one of them: With the gas taken from the path's start, the film relaxes to a form 0.12 eV over its first, so energies over the bare film may be too high by as much, and the barrier off by as much.", "r²SCAN+rVV10": 2.17, "r²SCAN": 2.29, "rev-vdW-DF2": 2.2, "PBE0-D3(BJ)": 2.04}, {"member": "NH₃", "note": "It's over 3 bonds. The potential found a path of this reaction's own at only 12 of 24 random bonds. M and X stay bonded at 2 of them. A doubt at one of them: With the gas taken from the path's start, the film relaxes to a form 0.41 eV over its first, so energies over the bare film may be too high by as much, and the barrier off by as much.", "r²SCAN+rVV10": 1.53, "r²SCAN": 1.84, "rev-vdW-DF2": 1.66, "PBE0-D3(BJ)": 1.57}, {"member": "H₂O", "note": "It's over 3 bonds. The potential found a path of this reaction's own at only 14 of 24 random bonds. M and X stay bonded at 2 of them.", "r²SCAN+rVV10": 0.41, "r²SCAN": 0.65, "rev-vdW-DF2": 0.61, "PBE0-D3(BJ)": 0.52}, {"member": "HF", "note": "It's over 3 bonds. The potential found a path of this reaction's own at only 13 of 24 random bonds. M and X stay bonded at 2 of them. A doubt at one of them: With the gas taken from the path's start, the film relaxes to a form 0.19 eV over its first, so energies over the bare film may be too high by as much.", "r²SCAN+rVV10": -0.21, "r²SCAN": -0.02, "rev-vdW-DF2": -0.03, "PBE0-D3(BJ)": 0.0}], "agreement": {"margin": 0.1, "all methods": {"on_each_member's_sign": {"agree": 3, "disagree": 0, "too_close_to_tell": 1}, "on_each_pair's_order": {"agree": 6, "disagree": 0}}, "r²SCAN against r²SCAN+rVV10": {"on_each_member's_sign": {"agree": 3, "disagree": 0, "too_close_to_tell": 1}, "on_each_pair's_order": {"agree": 6, "disagree": 0}, "mean_difference": 0.215, "mean_absolute_difference_as_percent_of_the_mean_size": 19.9, "mean_absolute_difference_in_changes_between_members_as_percent_of_their_mean_size": 7.5}, "rev-vdW-DF2 against r²SCAN+rVV10": {"on_each_member's_sign": {"agree": 3, "disagree": 0, "too_close_to_tell": 1}, "on_each_pair's_order": {"agree": 6, "disagree": 0}, "mean_difference": 0.135, "mean_absolute_difference_as_percent_of_the_mean_size": 12.5, "mean_absolute_difference_in_changes_between_members_as_percent_of_their_mean_size": 6.8}, "PBE0-D3(BJ) against r²SCAN+rVV10": {"on_each_member's_sign": {"agree": 3, "disagree": 0, "too_close_to_tell": 1}, "on_each_pair's_order": {"agree": 6, "disagree": 0}, "mean_difference": 0.0575, "mean_absolute_difference_as_percent_of_the_mean_size": 11.3, "mean_absolute_difference_in_changes_between_members_as_percent_of_their_mean_size": 13.2}}}]}